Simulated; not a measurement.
{"title": "ClF₃ breaking its Cl–F bond, on bare α-Al₂O₃(1-102)", "sort": "an etchant's dissociation", "process": "chemical etching, by neutral molecules or atoms in a vacuum, with no ions, light or solvent", "equation": "the surface + ClF₃(g) → ClF (near the surface, with no covalent bond to it) + 2 F (each on 1 Al)", "notation": "A star marks an atom that is bound to the rest of the solid, a dot a dangling bond, and (g) one molecule or atom in the gas.", "surface": "bare α-Al₂O₃(1-102).", "molecules": ["ClF₃, chlorine trifluoride"], "series": [{"series": "A molecule breaks one of its bonds on a bare surface (the surface: bare α-Al₂O₃(1-102))", "what_changes": "the etchant", "here": "ClF₃"}, {"series": "A molecule breaks one of its bonds on a bare surface (the etchant: ClF₃)", "what_changes": "the surface and its site", "here": "bare α-Al₂O₃(1-102)"}], "method": {"slab": "The slab was cut from the bulk crystal, with 3 layers of five planes, of which the lowest is held. Its back is bare and relaxed. For this record DFT relaxed all but the 50 held atoms of the slab's 150 (Al₆₀O₉₀), in a periodic cell of 10.80 by 11.29 Å at 87° (1.22 nm²) that is 25 Å high. The cell's sides and the held atoms' places were set beforehand, with our DFT code, another plane-wave PAW code.", "dft": "Plane-wave PAW DFT in VASP 6.6.1, with a cutoff of 500 eV, the Γ point alone, Gaussian smearing of 0.01 eV and a dipole correction. Each gas is one molecule in a box, at the same cutoff. The PAW datasets are VASP's Al, Cl_h, F_GW_new and O_GW_new, whose projectors are applied in real space on slabs. Structures were converged on r²SCAN+rVV10's own forces, to 0.03 eV/Å unless a doubt says otherwise, by our optimiser, in which a learned potential only chooses the next point. Each energy is then a single point from a fresh start, with its total moment held at a whole number. Where a closed shell on a slab had orbitals that polarise easily, or a narrow gap, a start with opposed moments was tried too, and a triplet if that won, if the gap was narrow or, in r²SCAN+rVV10, if one atom had filled and empty levels close together. A molecule with a small gap was tried at other total moments. Other methods began from r²SCAN+rVV10's moments, and on a slab kept an open shell's total. The lowest state is given, and that search can miss a lower one. The values in HSE06-D3(BJ), rev-vdW-DF2 and RPBE are such single points on r²SCAN+rVV10's structures, and not those methods' own minima or saddles. RPBE has no dispersion term, so can put a state that dispersion binds, as it does a large adsorbed molecule, far too high. Short launches in RPBE start each run, seed its spins, and print the charges of r²SCAN+rVV10's orbitals, which they then hold still. Their energies and forces, of which VASP can warn, aren't used. HSE06's exact exchange is on VASP's coarser grid (PRECFOCK = Fast), which by an estimate puts about 1% of such cases off by 0.02 to 0.05 eV, or over 10% of a small value.", "search": "Paths were searched with the potential PET-MAD (PET-MAD-S 1.6, learned from r²SCAN without spin), with D3(BJ) added. From 6 choices of reacting atoms it relaxed 80 poses with the bonds half made, tried to climb from 5 of them to saddles, and drove the bonds from 10 other starts, and found 10 paths, repeats included. One of the lowest paths was then tried in DFT. A lower path, or another reaction altogether, may exist. Any barrier between the gas and the path's start wasn't searched for in DFT. Beside those counts, a second search from 23 new starts, with another learned potential, offered DFT two further paths. The lowest product was sought from poses of the whole gas, and then by 359 relaxations in another learned potential, with the fragments set down at random sites or as in like cases' products. DFT relaxed 4 of the forms that those searches gave. The times that are listed leave out those searches' runs on the potentials.", "zero_point_terms": "They are harmonic, from the vibrations of 14 atoms at and around the reacting bonds, with all the others held. DFT's are from central differences of 0.03 Å, which soften the turning of an X–H, so that a free H₂'s or HF's reads up to about 200i cm⁻¹. "}, "known_errors": ["This sort of step hasn't been checked against measurements. Where 17 saddles from the same search were set against experiments, mostly for small molecules on silicon and metals, r²SCAN+rVV10's energy from the gas was off by 0.38 eV on average (70% of their mean size), and too low in 16. These checks, and any counts of repeated searches, are from calculations in our DFT code, another code. The quickest 26 of 28 steps that were searched afresh in both codes had the same sort of outcome, though in one a search found only a part of the path. Their r²SCAN+rVV10 barriers and other energies differed by a mean 0.018 eV (under 2%), and by at most 0.05 eV but for two reaction energies (0.13 and 0.28 eV), whose searches probably found different products. The other 2 weren't compared.", "In a random 44 steps with a whole barrier, a harder search from another seed moved that by a mean 0.04 eV (3%), and lowered no highest saddle by over 0.05 eV, but in two it found only a barrier 0.3 or 0.5 eV (5 or 48%) higher. Of eight with a partial or stray path, it lowered one by 1.05 eV (75% of those barriers' mean). Of 11 with no barrier, it gave a saddle in one. ", "Energies are electronic ones, extrapolated to no smearing, with no zero-point, thermal or entropy terms and no spin–orbit coupling. They hold for this slab and coverage, and the slab's size wasn't varied for this case."], "doubts": ["Some of these results are doubtful; see the notes after them."], "reacting_bonds": {"mechanism_searched": "One Cl–F bond parts. The halves were drawn towards open atoms of the surface, but are free to end anywhere, or to part further.", "site_and_mechanism": "with F drawn to Al and Cl to O", "bonds_to_break": ["F153–Cl151"], "pairs_that_the_search_drew_together": ["Al131–F153", "O143–Cl151"]}, "outcome": "No barrier was found along this path. DFT followed it downhill to the reacted state. It starts 0.24 eV below the reactants apart, with the gas's nearest atom 3.5 Å from one of the surface's. The lowest product found with the following fragments is ClF₂ (on 1 Al and 1 O) + F (on 1 Al). A separate search gave no usable product with just one of the gas's bonds parted.", "values": [{"quantity": "barrier from the path's start to its end", "definition": "No saddle was found, in r²SCAN+rVV10. The other methods didn't test that.", "eV": {"r²SCAN+rVV10": 0.0}}, {"quantity": "reaction energy", "definition": "The energy of the path's end less that of the reactants apart. It's negative where the step releases energy. The product is the minimum in which this path ends, and may not be the lowest.", "eV": {"r²SCAN+rVV10": -2.8, "HSE06-D3(BJ)": -2.02, "rev-vdW-DF2": -2.66, "RPBE": -2.08}, "agreement": "The slab's 3 methods with dispersion agree on the sign, and span 0.78 eV, or 28% of r²SCAN+rVV10's value. RPBE, without dispersion, has the same sign as r²SCAN+rVV10.", "zero_point_term_to_add_eV": {"r²SCAN+rVV10": -0.06}}, {"quantity": "reaction energy to the lowest product found", "definition": "The energy of a further splitting, to the lowest product of a separate search over sites and conformers, which a learned potential proposed and DFT relaxed. No path to that product was calculated. This case's series take this value. In it Cl151 is bonded to O141, F152 and F154; F153 is bonded to Al136; F154 is bonded to Al134 and Cl151.", "eV": {"r²SCAN+rVV10": -3.4, "HSE06-D3(BJ)": -3.22, "rev-vdW-DF2": -3.12, "RPBE": -2.31}, "agreement": "The slab's 3 methods with dispersion agree on the sign, and span 0.28 eV, or 8% of r²SCAN+rVV10's value. RPBE, without dispersion, has the same sign as r²SCAN+rVV10."}], "notes": ["HSE06-D3(BJ)'s values, and any that build on them, are less sure for the path's end, where r²SCAN+rVV10's gap is under 0.3 eV, since exact exchange on so few k-points can open a false gap."], "states": {"about": "All of these are r²SCAN+rVV10's, unless a key names another method. An atom's number is its place in the cell, and a bonded neighbour is any atom within about 1.3 times the sum of the covalent radii, which at a saddle can be a mere contact. Energies count from the surface before the step, with any arriving gas far away. An atom's moment is that within its Voronoi cell. A slab's gap and edges are those of the whole thin slab at its k-points, surface states and underside included, so they aren't the material's own. Where a molecule has no bound empty level, its LUMO is a state of its box. The dipole is the whole cell's, and is positive where its positive end is on top. Bader's charges are from VASP's smooth valence density, in basins that critic2 found, and in tests lay up to 0.23 e from those of our DFT code (about 6% of Si's, and 10% of H's). ", "in_order": [{"state": "the surface before the step", "is": "a minimum", "bonded_neighbours_Å": {"Al131": "O141 1.77, O146 1.83, O101 1.87, O121 1.89, O126 1.98", "O143": "Al133 1.77, Al138 1.83, Al113 1.93"}, "bader_charges_e": {"Al131": 2.5, "O143": -1.65}, "gap_eV": {"r²SCAN+rVV10": 4.76, "HSE06-D3(BJ)": 5.74}, "band_edges_from_the_vacuum_eV": {"r²SCAN+rVV10": {"highest_filled": -6.57, "lowest_empty": -1.81}, "HSE06-D3(BJ)": {"highest_filled": -7.38, "lowest_empty": -1.64}}, "dipole_e_Å": -0.01}, {"state": "the arriving gas", "is": "a molecule of ClF₃", "lengths_Å": {"F153–Cl151": 1.61}, "bonded_neighbours_Å": {"Cl151": "F153 1.61, F152 1.72, F154 1.72", "F153": "Cl151 1.61"}, "bader_charges_e": {"Cl151": 1.3, "F153": -0.36}, "homo_lumo_gap_eV": {"r²SCAN+rVV10": 3.45, "HSE06-D3(BJ)": 5.15}}, {"state": "the path's start", "is": "no minimum, but the point from which DFT's free relaxation began, as the potential's search placed it", "energy_eV": -0.24, "lengths_Å": {"F153–Cl151": 1.62, "Al131–F153": 3.53, "O143–Cl151": 3.75}}, {"state": "the path's end", "is": "a minimum", "energy_eV": -2.8, "lengths_Å": {"F153–Cl151": 2.93, "Al131–F153": 1.67, "O143–Cl151": 2.59}, "bonded_neighbours_Å": {"Al131": "F153 1.67, O141 1.81, O121 1.92, O146 1.93, O126 2.05, O101 2.31", "O143": "Al133 1.80, Al138 1.92, Al113 1.98", "Cl151": "F154 1.67", "F153": "Al131 1.67"}, "bader_charges_e": {"Al131": 2.52, "O143": -1.23, "Cl151": 0.59, "F153": -0.86, "sum over the atoms from the gas": -1.45}, "moments_muB": {"cell": 0.0, "O143": -0.53, "O146": 0.4, "Cl151": -0.27, "O141": 0.21}, "gap_eV": {"r²SCAN+rVV10": 0.22, "HSE06-D3(BJ)": 0.82}, "dipole_e_Å": -0.63, "other_bonds_since_the_reactants": "Al138–F152 formed, and O101–Al131 and Cl151–F152 parted"}]}, "structures": {"about": "Positions in Å of the reacting groups and the atoms that hold them, with the vacuum along +z. The minima and saddles are r²SCAN+rVV10's. The slab is periodic in its plane, so two bonded atoms may be printed a cell apart.", "the path's start": "O101 2.37 0.94 12.86; Al113 5.44 0.13 13.31; O121 4.72 1.79 14.08; O126 3.96 -0.71 14.08; Al131 3.08 0.99 14.59; Al133 7.27 -1.26 14.58; Al138 6.62 1.99 14.60; O141 2.20 2.48 14.99; O143 6.39 0.22 15.01; O146 1.73 -0.17 15.00; Cl151 5.35 -0.01 18.60; F152 5.75 1.60 18.15; F153 3.90 0.24 17.94; F154 4.82 -1.58 19.01", "the path's end": "O101 2.37 0.90 12.86; Al113 5.41 0.18 13.30; O121 4.74 1.78 14.09; O126 3.96 -0.72 14.08; Al131 3.25 0.97 14.99; Al133 7.32 -1.33 14.54; Al138 6.58 2.13 14.86; O141 2.22 2.46 14.97; O143 6.50 0.21 14.95; O146 1.66 -0.11 14.97; Cl151 6.55 0.54 17.52; F152 6.12 2.41 16.50; F153 3.79 0.63 16.53; F154 6.93 -0.93 18.21"}, "notes_on_the_results": {"doubts": ["By the path's end, Cl151–F152 parted too. The search didn't ask for that, and the energies include it."]}, "run_times": ["search for the step's paths with the learned potential PET-MAD and D3(BJ) (154 atoms): 1,147 s on 16 vCPUs (AMD EPYC).", "starts for a second search with the learned potential PET-MAD and D3(BJ) (154 atoms): 380 s on 8 vCPUs (AMD EPYC).", "searches for saddles and their ends with a learned potential, and not DFT (154 atoms): 78 s on one shared H100.", "single points on a second search's paths with the learned potential PET-MAD and D3(BJ) (154 atoms): 109 s on 4 vCPUs (Intel Xeon).", "r²SCAN+rVV10 relaxation in VASP, with the learned potential PET-MAD choosing the steps, 7 runs (150 to 154 atoms): 277 to 5,924 s each on 32 vCPUs (AMD EPYC).", "r²SCAN+rVV10 single point in VASP, after a rough start in RPBE, 11 runs (150 to 154 atoms): 234 to 9,209 s each on 32 vCPUs (AMD EPYC, Intel Xeon).", "r²SCAN+rVV10 relaxation of a molecule in VASP, with the learned potential PET-MAD choosing the steps (4 atoms): 225 s on 8 vCPUs (Intel Xeon).", "r²SCAN+rVV10 single point of a molecule in VASP, after a rough start in RPBE (4 atoms): 160 s on 8 vCPUs (AMD EPYC).", "r²SCAN+rVV10 search for saddles and their ends in VASP, with the learned potential PET-MAD choosing the steps, 2 runs (154 atoms): 6,571 to 14,696 s each on 32 vCPUs (AMD EPYC).", "rev-vdW-DF2 single point in VASP, after a rough start in RPBE, 3 runs (150 to 154 atoms): 195 to 1,475 s each on 16 vCPUs (AMD EPYC).", "RPBE single point in VASP, after a rough start in RPBE, 3 runs (150 to 154 atoms): 208 to 844 s each on 16 vCPUs (AMD EPYC).", "HSE06-D3(BJ) single point in VASP, after a rough start in RPBE, 3 runs (150 to 154 atoms): 417 to 3,442 s each on 32 vCPUs (AMD EPYC, Intel Xeon).", "rev-vdW-DF2 single point of a molecule in VASP, after a rough start in RPBE (4 atoms): 90 s on 8 vCPUs (AMD EPYC).", "RPBE single point of a molecule in VASP, after a rough start in RPBE (4 atoms): 54 s on 8 vCPUs (AMD EPYC).", "HSE06-D3(BJ) single point of a molecule in VASP, after a rough start in RPBE (4 atoms): 32 s on 8 vCPUs (AMD EPYC).", "r²SCAN+rVV10 force constants by finite differences in VASP, 2 runs (150 to 154 atoms): 4,832 to 12,644 s each on 32 vCPUs (Intel Xeon).", "r²SCAN+rVV10 force constants by finite differences in VASP (4 atoms): 661 s on 8 vCPUs (AMD EPYC)."]}